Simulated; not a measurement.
{"formula": "BaPd4Sn12", "space_group": "Im-3", "property": "orbital make-up of the electronic states", "method": {"name": "r²SCAN, with Löwdin's projections of the states", "program": "our DFT code", "known_error": "In our tests on 61 crystals, our DFT code and VASP agreed within 0.05 eV on a centre and 1 point on a share nine times in ten, but another choice of orbitals often changes a share by 10 to 60% of itself, and typically moves a centre by 0.1 eV, or by 0.3 for an early metal's d and 0.7 for a metal's p."}, "notes": ["Our DFT code projects the states on free atoms' orbitals, made orthogonal by Löwdin's method, and our own script averages over energy, so counts and shares are approximate.", "A shell's centre is the mean energy of the middle 80% of its filled states, over all its element's atoms, and its marks are the means around their 10% and 90% points. Its count includes its share of the bonds, so a formally empty shell has one too.", "Energies are from the Fermi level, and states are counted down to −12 eV, or −17 for Ba 5p, Sn 5s and Sn 5p. A shell may have gaps between its marks, so its centre is a mean and needn't be a level. Weight in a distant band can pull a mark far out, and the centre too.", "Densities of states are of both spins, and are converged to about 5%, except beside narrow peaks and in dips. Those at the Fermi level are averaged over about 0.1 eV, so beside a steep edge they take in its tail.", "The rest of the states lies in shells that aren't named, such as most elements' outer s, or in no orbital, as between the atoms. Most metals' empty p shells aren't projected on, so their neighbours' counts and shares take in part of that weight.", "The empty d shell of Ba is projected on for the shares, and not for the counts.", "The d shell of Ba is wide enough to take in part of the neighbours' states, so its weight at the Fermi level can be too high.", "These states are calculated without spin–orbit coupling, which would split Ba 5p and Sn 5p.", "The remaining notes are on the crystal's structure and ground state.", "r²SCAN puts grey tin, the reference for Sn, about 0.1 eV per atom too far below white tin, the metal (against the real difference in Mehl et al., arXiv:2010.07168). So a metal's formation energy can be about 0.1 eV too high for each Sn atom, as our fit to measured intermetallics also finds, with a wide scatter. That changes its energy above the hull only where elemental Sn is a competing phase."], "structure": {"cell": {"a": 9.511}, "sites": [["Ba", "2a", 0, 0, 0], ["Pd", "8c", 0.25, 0.25, 0.25], ["Sn", "24g", 0, 0.1614, 0.347]], "relaxed_in": "r²SCAN", "starting_structure": "a calculated one from the Alexandria database"}, "values": {"filled_shells": {"Ba 5p": {"electrons_per_atom": 6.0, "centre_eV": -13.74, "lower_mark_eV": -13.8, "upper_mark_eV": -13.2}, "Pd 4d": {"electrons_per_atom": 9.3, "centre_eV": -3.53, "lower_mark_eV": -4.9, "upper_mark_eV": -2.3}, "Sn 5s": {"electrons_per_atom": 1.5, "centre_eV": -6.94, "lower_mark_eV": -9.5, "upper_mark_eV": -2.3}, "Sn 5p": {"electrons_per_atom": 2.5, "centre_eV": -2.65, "lower_mark_eV": -7.1, "upper_mark_eV": -0.5}}, "states_at_the_fermi_level_per_eV_per_atom": 0.42, "mean_states_per_eV_per_atom_in_ranges_from_the_fermi_level": {"−1.5 to 0 eV": 0.56, "−0.3 to 0 eV": 0.4, "0 to 0.3 eV": 0.47, "0 to 1.5 eV": 0.32}, "shares_at_the_fermi_level_percent": {"Sn 5p": 79, "Sn 5s": 6, "Pd 4d": 5, "Ba 5d": 5, "the rest": 5}, "states_at_the_fermi_level_per_eV_per_atom_of_its_element": {"Ba 5d": 0.34, "Pd 4d": 0.096, "Sn 5s": 0.038, "Sn 5p": 0.47}}, "ground_state": {"method": "r²SCAN", "program": "our DFT code", "energy_above_hull_meV_per_atom": 30, "magnetic_order": "none"}, "notes_on_the_results": {"notes": ["Within 1.5 eV of the Fermi level the density of states, per eV and atom and averaged over about 0.1 eV, is highest (0.71) at −0.95 eV. It stays above half of that from −2.23 to +0.47 eV, which reaches beyond those 1.5 eV. Within 1.5 eV of the Fermi level it is lowest (0.17) at +1.00 eV."]}, "run_times": {"this_property": ["Our DFT code, r²SCAN single point with density of states, 2 runs (17 atoms, 6×6×6 k-mesh, 10×10×10 k-mesh for the density of states): 37 to 70 s each on 16 vCPUs (Intel Xeon).", "Of these, the runs added for the analysis of the shells (methods run: r²SCAN) used 19 vCPU-minutes.", "Of these, the runs added for the analysis of the Fermi level (methods run: r²SCAN) used 9.9 vCPU-minutes.", "A calculation may also rest on runs that weren't added for it."]}}